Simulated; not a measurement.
{"property": "migration barrier of a dopant or an impurity", "host": "SnO", "host_structure": "tetragonal", "guest": "H", "defect": "interstitial H", "charge": 1, "unpaired_electrons": 0, "choice_of_charge": "A rough first look in r²SCAN tried the charges +1 and −1. This one was taken as the lowest of those over part of the gap. It needn't be the stable one at a given Fermi level.", "definition": "The highest point of the lowest path that was found on which the guest can travel without end in at least one direction, counted from the defect's lowest form (a form is a relaxed local minimum), at a fixed charge and spin. As for diffusion in equilibrium, the path needn't pass through that form, though a guest that starts there has to get out of it first. The guest may take a host atom's site while that atom stays beside it (within 3.3 Å for the lowest form, unless the path has a lower one, and about 4.7 Å on the way, or 0.3 Å more in the larger cell). It leaves out the energy to form the defect, and any trapping at others.", "method": "Plane-wave PAW DFT in our DFT code, on the host's r²SCAN lattice, with the supercell fixed and all atoms free. Forms were relaxed from many starts and joined by climbing-image elastic bands, in r²SCAN at 420 eV, in 64 sites with one mean-value k-point. The search then went on from its low forms and hops in 216 sites with one mean-value k-point. In all it took 88 relaxations and 57 bands in r²SCAN. r²SCAN's barrier is from single points on the deciding structures, at 520 eV with 2×2×2 k-points. HSE06's adds to each of those the change from r²SCAN to HSE06 in the 64-site cell, where both relaxed the forms and the bands. HSE06 had no search of its own. The barrier has no spin polarisation. Single points at 420 eV, with the searches' k-points, then tested the lowest form and the highest saddle against r²SCAN's triplet and, if that lay under 2.5 eV above, against a start with opposite spins. Warnings about magnetism can come from those. A charged cell has a uniform background, and no correction, which would nearly cancel in a barrier. There is no zero-point, thermal, spin–orbit or added dispersion term.", "known_errors": "Against measured barriers of interstitials, r²SCAN missed 13 in covalent semiconductors, mostly silicon, by 0.11 eV on average (at worst 0.75 too low); 5 of H, Li and He in TiO₂, SnO₂ and In₂O₃ by 0.42 eV on average (at worst 1.15 too low); and 10 loosely measured ones, most in nitrides, by 0.43 eV on average (at worst 1.15 too low). HSE06 did about as well. None was of a halogen or in HfO₂, ZrO₂ or Al₂O₃, and a measured barrier can include trapping or be along a harder direction. The search can miss a lower form or path. A second one, with other random starts and twice the effort, moved 3 of 97 barriers by over 0.1 eV. VASP, on the same structures, came within 0.02 eV of 18 r²SCAN barriers of closed-shell defects in hosts with a gap, on average, and 0.11 at worst.", "migration_barrier_eV": {"r2SCAN": 0.4, "HSE06": 0.43}, "r2SCAN_barrier_is_for_travel": "within the (0 0 1) plane", "directions": {"about": "These are r²SCAN's as relaxed, and those by extent count from form A. Directions and planes are in the conventional cell, and stand for their equivalents, which together may span more dimensions than one path does. All but the lowest had a lighter search, and so are upper bounds.", "r2SCAN_barriers_by_extent_of_travel_eV": {"within the (0 0 1) plane": 0.4, "in all three dimensions": 0.84}}, "path": {"about": "Structures and energies here are r²SCAN's as relaxed, before the final single points, and energies count from form A. A letter stands for all of a form's copies by symmetry, and a hop may be taken either way. Up to five of the lowest forms are listed, with those on the path. Other atoms than those named may lie well off their sites.", "forms": {"A": {"r2SCAN_energy_eV": 0.0, "is": "H between the sites. Nearest to the guest are 1 O at 0.99 Å."}, "B": {"r2SCAN_energy_eV": 0.01, "is": "H between the sites. Nearest to the guest are 1 Sn at 1.70 Å."}, "C": {"r2SCAN_energy_eV": 0.27, "is": "H 1.0 Å from a site of O. Nearest to the guest are 1 O at 0.99 Å and 1 O at 1.66 Å."}}, "hops": [{"hop": 1, "between": ["A", "C"], "largest_moves": "H by 1.7 Å and O by 1.1 Å", "r2SCAN_energies_along_it_eV": [0.0, 0.09, 0.23, 0.28, 0.31, 0.3, 0.29, 0.27]}, {"hop": 2, "between": ["C", "C"], "largest_moves": "H by 0.7 Å", "r2SCAN_energies_along_it_eV": [0.27, 0.29, 0.4, 0.29, 0.27], "is_the_highest": true}], "a_sequence_of_hops_that_repeats": [1, 2, 1], "at_the_highest_saddle": "Nearest to the guest are 2 O at 1.21 Å."}, "r2SCAN_as_relaxed_by_sites_in_the_supercell_eV": {"64": 0.41, "216": 0.4, "64, for the larger cell's form and saddle": 0.43}, "structures": {"about": "The cells are the host's r²SCAN ones. The atoms are those within 4.5 Å of the guest, in Å from it, as r²SCAN relaxed them. The saddle needn't lie beside the lowest form.", "space_group": "P4/nmm (129)", "conventional_cell_ang": [[3.808, 0.0, 0.0], [0.0, 3.808, 0.0], [0.0, 0.0, 4.94]], "supercell_ang": [[-11.423, 11.423, 0.0], [-11.423, -11.423, 0.0], [11.423, 0.0, 14.819]], "lowest_form": ["H 0.00 0.00 0.00", "O 0.00 0.63 -0.76", "Sn 2.22 1.12 -0.28", "Sn -2.22 1.12 -0.28", "Sn 0.00 -0.78 2.41", "Sn 0.00 -0.73 -2.53", "O 2.08 -0.74 -1.52", "O -2.09 -0.74 -1.52", "O 0.00 -2.54 -1.47", "Sn 1.97 -2.65 -0.35", "Sn -1.97 -2.65 -0.35", "O 1.80 2.83 -1.52", "O -1.80 2.83 -1.52", "O 0.00 1.06 3.58", "Sn 0.00 2.95 2.34", "O 1.96 -0.78 3.46", "O -1.96 -0.78 3.46", "Sn 0.00 3.06 -2.73", "O 0.00 -2.63 3.51", "O 3.97 1.17 -1.58", "O -3.97 1.17 -1.58"], "highest_saddle": ["H 0.00 0.00 0.00", "O -1.01 -0.63 0.22", "O 1.01 0.63 -0.23", "Sn -1.35 1.12 1.50", "Sn 1.35 -1.12 -1.51", "O 0.91 -2.72 -0.12", "O -0.91 2.72 0.12", "Sn -0.89 -2.75 1.14", "Sn 0.89 2.75 -1.14", "Sn -2.88 -0.83 -1.05", "Sn 2.88 0.83 1.04", "O -3.03 1.07 0.22", "O 3.03 -1.07 -0.22", "O -2.78 -2.75 0.00", "O 2.79 2.75 0.00", "Sn 0.92 -0.92 3.82", "Sn -0.92 0.92 -3.82", "Sn 2.91 -2.85 1.08", "Sn -2.91 2.85 -1.09"]}, "warnings_in_any_run_including_those_set_aside": {"cutoff_below_recommended": "The cutoff of 420 eV is below the recommended 500 eV.", "neb_end_point": "The last end point has a residual force of 0.0661 eV/Å, so the barrier from this end point is underestimated.", "lost_moment": "An atom or the cell lost its initial magnetic moment."}, "run_times": ["a first look at one charge, with several r²SCAN relaxations side by side, in our DFT code (65 atoms): 128 s on 16 vCPUs (AMD EPYC).", "a stretch of the search, which is many r²SCAN relaxations and elastic bands, in our DFT code, 3 runs (65 to 217 atoms): 1,772 to 6,610 s each on 16 vCPUs (AMD EPYC).", "r²SCAN single point, in our DFT code, 2 runs (65 atoms): 15 to 17 s each on 16 vCPUs (AMD EPYC).", "r²SCAN single point, at the higher cutoff and on the finer mesh, in our DFT code, 5 runs (217 atoms): 307 to 408 s each on 16 vCPUs (AMD EPYC).", "relaxations in r²SCAN and then in HSE06, in our DFT code, 2 runs (65 atoms): 85 to 189 s each on 16 vCPUs (AMD EPYC).", "elastic bands in r²SCAN and then in HSE06, with their ends' relaxations, in our DFT code, 3 runs (65 atoms): 351 to 460 s each on 16 vCPUs (AMD EPYC).", "HSE06 single point, in our DFT code (65 atoms): 53 s on 16 vCPUs (AMD EPYC).", "r²SCAN single points that test a closed shell against spin-polarised states, in our DFT code (217 atoms): 625 s on 16 vCPUs (AMD EPYC).", "r²SCAN and HSE06 single points that test a closed shell against spin-polarised states, in our DFT code, 2 runs (65 atoms): 304 to 316 s each on 16 vCPUs (AMD EPYC)."]}